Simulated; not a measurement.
{"formula": "Ag2PdCl4", "space_group": "Cmce", "property": "refractive index and optical absorption", "method": {"name": "r²SCAN by independent particles, moved to HSE06's gap, without excitons, local fields, phonons or spin–orbit coupling", "program": "dft", "known_error": "In our tests on 54 crystals with direct gaps over 1.2 eV, it missed the refractive index measured below the gap by 3% on average, while Abbe numbers were about a quarter too high, and absorption near the edge was often only half the measured."}, "notes": ["The onsets share the error of HSE06's gap. We have no test on such crystals, and in our tests on nine compounds of Pd, Pt or Ir without moments, none an oxide, fluoride or chloride, HSE06 missed the measured gap by 0.3 eV on average, either way.", "Coordinates of k are in the reciprocal axes of the conventional cell.", "The remaining notes are on the crystal's structure and ground state.", "r²SCAN puts Cu's and Ag's filled d levels too high, so such a compound's gap is typically 1 to 2 eV too narrow, and can close."], "structure": {"cell": {"a": 10.109, "b": 8.076, "c": 8.1}, "sites": [["Ag", "8e", 0.25, 0.2247, 0.25], ["Pd", "4a", 0, 0, 0], ["Cl", "8d", 0.2295, 0, 0], ["Cl", "8f", 0, 0.1957, 0.7907]], "relaxed_in": "r²SCAN", "starting_structure": "a measured one from the Crystallography Open Database"}, "values": {"refractive_index_at_long_wavelengths": 2.12, "electronic_permittivity": 4.48, "refractive_index_at_589_nm": 2.27, "refractive_index_at_589_nm_by_polarisation": {"along a": 2.24, "along b": 2.28, "along c": 2.3}, "birefringence_at_long_wavelengths": 0.021, "birefringence_at_589_nm": 0.055, "abbe_number": null, "onset_of_direct_absorption_at_1_per_μm_eV": 2.56, "onset_above_band_gap_eV": 0.22, "onset_of_direct_absorption_at_10_per_μm_eV": 3.1, "direct_absorption_at_589_nm_per_μm": 0, "efficiency_of_an_ideal_solar_cell_0.5_μm_thick_by_direct_absorption_percent": 10.7}, "ground_state": {"method": "r²SCAN", "program": "dft", "energy_above_hull_meV_per_atom": 2, "magnetic_order": "none"}, "notes_on_the_results": {"notes": ["Every transition is moved up by 1.15 eV, which makes the least direct gap 2.43 eV, as in HSE06. The band gap in HSE06 is 2.33 eV, and without phonons nothing is absorbed between the two.", "The transition across r²SCAN's least direct gap, at the zone-boundary point k = (1, 0, 0), is forbidden or nearly so: its Kane energy 2|p|²/m is under 0.01 eV. No transition at that point up to 3.0 eV higher has a mean Kane energy of 1 eV.", "Some polarisation reaches 1 per μm at 2.48 eV, and at 2.63 eV all of them do, a spread of 0.15 eV. By axis, it is first reached at 2.48 eV along a, 2.60 eV along b and 2.63 eV along c.", "Up to 9 eV, the mean ε₂, smoothed, has 5 peaks, of which the lowest in energy and the most prominent are 6.7 at 3.3 eV, 1.9 at 4.4 eV, 4.6 at 5.7 eV and 4.3 at 6.9 eV.", "The mean index rises by 0.2216 from 656 to 486 nm, for an Abbe number of 5.8, which doesn't count, since the crystal absorbs at or near those wavelengths.", "Sunlight (AM1.5G) offers 8.4 mA/cm² above the band gap of 2.33 eV, of which a film 500 nm thick on a mirror, with no reflection at its front, absorbs 5.8 by direct transitions. With only the radiative loss of a perfect absorber with that gap, a film's efficiency would be 10.7%."]}, "run_times": {"this_property": ["HSE06 single point with band energies (14 atoms, 64 k-points, bands at 2 k-points): 50 s on 16 vCPUs (AMD EPYC).", "r²SCAN single point with independent-particle optics, 2 runs (14 atoms, 60 k-points): 28 s (1 k-point for the optics, 31 empty bands) and 8.6 min (72 empty bands) on 4 vCPUs (AMD EPYC).", "Together these used 50 vCPU-minutes."]}}